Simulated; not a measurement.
{"formula": "BaB2Se6", "space_group": "Cmce", "property": "phonon spectrum", "method": {"name": "harmonic phonons by finite displacements in r²SCAN", "program": "The DFT code for the forces and phonopy 4.13 for the interpolation, with our own scripts for the force constants and sums", "known_error": "In our tests of r²SCAN on insulators without moments, the highest optical frequency at Γ, without any longitudinal shift, was typically 1.3% from the measured one (91 crystals) and the entropy at 298 K 1.2% (62), with nine in ten within about 6 and 4%, but one soft polar mode was 30% too low."}, "notes": ["The force constants are from frozen waves at 6 distinct wavevectors, on a superlattice that is at least 13 Å across.", "The LO–TO splitting is from Born charges and ε∞ found by perturbation theory with r²SCAN.", "The optical frequencies at Γ are without the shift of the longitudinal modes.", "The sums over the modes are given whether or not the crystal survives to each temperature, and leave out anharmonicity and thermal expansion.", "An instability between the calculated wavevectors could be missed, as could a weak one to a uniform strain.", "The Debye temperature is that of a Debye spectrum with the same mean frequency, and can lie far from the usual one, which rests on the sound waves.", "The dispersion's lines are in the reciprocal axes of the conventional cell, and run from Γ up to the wave that doubles the primitive cell. A point with * is interpolated, which is least sure for the lowest branches, and can make a real mode imaginary. At ζ = 0 the longitudinal modes have their shift for that direction.", "Wavevectors q are in the reciprocal axes of the conventional cell.", "The remaining notes are on the crystal's structure and ground state.", "The gap in r²SCAN is typically 20 to 30% too narrow, by our tests."], "caution": "Some of these results are doubtful; see the notes after them.", "values": {"has_imaginary_modes": null, "highest_frequency_cm-1": 662, "optical_frequencies_at_gamma_cm-1": [1, 13, 22, 25, 39, 40, 55, 59, 66, 81, 85, 85, 86, 86, 89, 91, 97, 105, 106, 133, 136, 142, 142, 144, 145, 165, 169, 171, 175, 186, 189, 219, 221, 239, 240, 277, 280, 280, 283, 540, 543, 553, 554, 573, 574, 631, 634, 637, 640, 643, 645], "highest_longitudinal_frequency_at_gamma_cm-1": 648, "frequencies_at_zone_boundary_cm-1": {"q = (0, 0, 1/2)": [13, 13, 17, 17, 19, 19, 39, 39, 43, 43, 65, 65, 83, 83, 85, 85, 88, 88, 97, 97, 103, 103, 134, 134, 143, 143, 144, 144, 167, 167, 173, 173, 187, 187, 220, 220, 239, 239, 279, 279, 282, 282, 541, 541, 553, 553, 575, 575, 634, 634, 640, 640, 641, 641], "q = (1, 0, 0)": [14, 28, 39, 46, 46, 47, 50, 51, 54, 65, 67, 68, 70, 79, 86, 86, 89, 90, 90, 92, 110, 111, 128, 130, 146, 147, 152, 152, 167, 170, 172, 174, 174, 178, 228, 230, 233, 234, 276, 278, 280, 282, 530, 530, 566, 576, 595, 598, 602, 602, 632, 634, 659, 662], "q = (1, 0, 1/2)": [25, 25, 43, 43, 50, 50, 50, 50, 59, 59, 68, 68, 74, 74, 86, 86, 90, 90, 91, 91, 110, 110, 129, 129, 147, 147, 152, 152, 169, 169, 172, 172, 176, 176, 229, 229, 233, 233, 278, 278, 280, 280, 530, 530, 571, 571, 596, 596, 602, 602, 633, 633, 660, 660], "q = (1/2, 1/2, 0)": [26, 26, 35, 35, 39, 39, 46, 46, 65, 65, 68, 68, 70, 70, 78, 78, 86, 86, 96, 96, 109, 109, 136, 136, 145, 145, 145, 145, 169, 169, 174, 174, 181, 181, 224, 224, 236, 236, 278, 278, 281, 281, 536, 536, 560, 560, 588, 588, 627, 627, 637, 637, 648, 648], "q = (1/2, 1/2, 1/2)": [27, 27, 36, 36, 39, 39, 51, 51, 62, 62, 68, 68, 70, 70, 78, 78, 86, 86, 96, 96, 109, 109, 136, 136, 145, 145, 145, 145, 169, 169, 173, 173, 181, 181, 224, 224, 236, 236, 279, 279, 280, 280, 536, 536, 560, 560, 588, 588, 626, 626, 637, 637, 647, 647]}, "dispersion_cm-1": {"(ζ, 0, 0)": {"ζ = 0": [0, 0, 0, 1, 13, 22, 25, 39, 55, 59, 63, 66, 81, 85, 85, 87, 87, 89, 94, 97, 105, 106, 133, 136, 142, 142, 144, 145, 165, 169, 171, 175, 186, 189, 220, 221, 239, 240, 277, 280, 280, 283, 540, 543, 553, 573, 574, 575, 631, 633, 637, 640, 643, 645], "ζ = 1/2*": [9, 17, 25, 37, 42, 42, 43, 54, 55, 59, 60, 67, 79, 79, 79, 83, 90, 90, 95, 96, 99, 103, 136, 137, 141, 142, 147, 150, 164, 168, 177, 178, 178, 181, 224, 225, 237, 238, 277, 279, 280, 282, 533, 534, 560, 576, 587, 589, 614, 615, 637, 638, 653, 653], "ζ = 1": [14, 28, 39, 46, 46, 47, 50, 51, 54, 65, 67, 68, 70, 79, 86, 86, 89, 90, 90, 92, 110, 111, 128, 130, 146, 147, 152, 152, 167, 170, 172, 174, 174, 178, 228, 230, 233, 234, 276, 278, 280, 282, 530, 530, 566, 576, 595, 598, 602, 602, 632, 634, 659, 662]}, "(0, ζ, 0)": {"ζ = 0": [0, 0, 0, 6, 13, 22, 25, 39, 40, 57, 59, 69, 81, 85, 87, 87, 89, 91, 97, 100, 105, 106, 133, 136, 142, 142, 144, 146, 165, 171, 173, 175, 186, 189, 219, 221, 239, 240, 277, 280, 280, 283, 540, 543, 553, 554, 574, 576, 631, 637, 640, 643, 645, 648], "ζ = 1/2*": [22, 25, 35, 38, 39, 54, 58, 61, 64, 66, 68, 70, 70, 71, 74, 76, 81, 81, 84, 86, 109, 116, 132, 134, 146, 147, 147, 150, 166, 168, 171, 172, 184, 184, 223, 225, 236, 236, 278, 278, 281, 281, 535, 537, 557, 561, 587, 589, 626, 630, 635, 637, 646, 651], "ζ = 1": [14, 28, 39, 46, 46, 47, 50, 51, 54, 65, 67, 68, 70, 79, 86, 86, 89, 90, 90, 92, 110, 111, 128, 130, 146, 147, 152, 152, 167, 170, 172, 174, 174, 178, 228, 230, 233, 234, 276, 278, 280, 282, 530, 530, 566, 576, 595, 598, 602, 602, 632, 634, 659, 662]}, "(0, 0, ζ)": {"ζ = 0": [0, 0, 0, 1, 18, 25, 31, 39, 40, 55, 66, 67, 81, 85, 85, 87, 87, 89, 91, 97, 105, 106, 133, 136, 142, 142, 144, 145, 166, 169, 171, 175, 186, 189, 219, 221, 239, 240, 277, 280, 280, 283, 540, 543, 553, 554, 573, 575, 633, 634, 637, 640, 643, 645], "ζ = 1/4*": [7, 9, 11, 16, 18, 23, 32, 39, 40, 52, 65, 66, 82, 84, 85, 86, 87, 89, 93, 97, 104, 105, 133, 135, 143, 143, 144, 145, 166, 169, 172, 174, 186, 188, 219, 221, 239, 239, 278, 280, 281, 282, 541, 542, 553, 554, 574, 575, 633, 634, 638, 640, 642, 644], "ζ = 1/2": [13, 13, 17, 17, 19, 19, 39, 39, 43, 43, 65, 65, 83, 83, 85, 85, 88, 88, 97, 97, 103, 103, 134, 134, 143, 143, 144, 144, 167, 167, 173, 173, 187, 187, 220, 220, 239, 239, 279, 279, 282, 282, 541, 541, 553, 553, 575, 575, 634, 634, 640, 640, 641, 641]}}, "density_of_states": {"bin_width_cm-1": 40, "percent_of_modes": [9, 19, 13, 11, 11, 7, 4, 3, 0, 0, 0, 0, 0, 5, 6, 7, 4]}, "mean_frequency_cm-1": 232, "mean_frequency_by_element_cm-1": {"Ba": 54, "B": 571, "Se": 149}, "debye_temperature_of_the_mean_frequency_K": 446, "widest_gap_cm-1": 247, "branch_groups": [{"branches": 22, "range_cm-1": [0, 116], "kinetic_energy_percent": {"Se": 71, "Ba": 27}}, {"branches": 6, "range_cm-1": [128, 152], "kinetic_energy_percent": {"Se": 96}}, {"branches": 6, "range_cm-1": [163, 189], "kinetic_energy_percent": {"Se": 98}}, {"branches": 4, "range_cm-1": [219, 240], "kinetic_energy_percent": {"Se": 100}}, {"branches": 4, "range_cm-1": [276, 283], "kinetic_energy_percent": {"Se": 100}}, {"branches": 2, "range_cm-1": [530, 543], "kinetic_energy_percent": {"B": 96}}, {"branches": 10, "range_cm-1": [553, 662], "kinetic_energy_percent": {"B": 94}}], "zero_point_energy_meV_per_atom": 43.2, "vibrational_free_energy_meV_per_atom": {"50 K": 42, "100 K": 36, "200 K": 14, "298 K": -17, "600 K": -154, "1000 K": -392}, "vibrational_entropy_J_per_K_mol_atoms": {"50 K": 6.8, "100 K": 15.0, "200 K": 26.6, "298 K": 34.8, "600 K": 50.8, "1000 K": 63.2}, "isochoric_heat_capacity_J_per_K_mol_atoms": {"50 K": 9.0, "100 K": 14.5, "200 K": 19.2, "298 K": 21.5, "600 K": 23.9, "1000 K": 24.5}, "isochoric_specific_heat_at_298_K_J_per_g_K": 0.306, "mean_on_site_force_constant_N_per_m": {"Ba": 30, "B": 217, "Se": 149}, "rms_displacement_along_one_axis_at_298_K_Å": null, "rms_displacement_along_one_axis_at_0_K_Å": null, "rms_displacement_by_axis_at_298_K_Å": null}, "structure": {"cell": {"a": 11.398, "b": 7.715, "c": 10.515}, "sites": [["Ba", "4a", 0, 0, 0], ["B", "8d", 0.3867, 0, 0], ["Se", "8f", 0, 0.0993, 0.3634], ["Se", "16g", 0.208, 0.1853, 0.5921]], "relaxed_in": "r²SCAN", "starting_structure": "a measured one from the Crystallography Open Database"}, "ground_state": {"method": "r²SCAN", "program": "dft", "energy_above_hull_meV_per_atom": 4, "magnetic_order": "none"}, "notes_on_the_results": {"notes": ["The mode of 1 cm⁻¹ at Γ is within the calculation's noise of zero, and so might be imaginary.", "The zone's boundary is listed only where a wave doubles the cell. The softest mode there has 76% of its kinetic energy on Se and 21% on Ba, and moves the atoms mostly along b.", "A mode at Γ or on the zone's boundary is too soft, beside the calculation's noise, to be sure of its frequency or that it's real, so the displacements are unsettled and may be far off, and the sums at 50 to 200 K are less sure than the rest."]}, "run_times": {"this_property": ["r²SCAN single point (18 atoms, 64 k-points): 47 s on 4 vCPUs (AMD EPYC).", "r²SCAN single point, 72 runs: from 17 s (18 atoms, 64 k-points) to 52 s (36 atoms, 32 k-points) on 16 vCPUs (AMD EPYC), summing to 43 min.", "r²SCAN DFPT permittivity and Born charges with their ground state (18 atoms, 32 k-points, further k-points of its own for the field's response): 66 s on 16 vCPUs (AMD EPYC).", "phonopy, phonon spectrum and thermal properties from given force constants (18 atoms): 4 s on 4 vCPUs (AMD EPYC).", "phonopy, phonon density of states from given force constants (18 atoms): 3 s on 4 vCPUs (AMD EPYC).", "phonopy, phonon dispersion from given force constants (18 atoms): 3 s on 4 vCPUs (AMD EPYC).", "Together these used 12 vCPU-hours."]}}